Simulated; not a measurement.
{"formula": "KI", "space_group": "Fm-3m", "property": "the optical frequencies, with the atoms that move in each", "method": {"name": "lattice dynamics at Γ, starting from the crystal as relaxed in vdW-DF3-opt2", "program": "VASP 6.6.1", "run_in": "vdW-DF3-opt2", "as_run": ["VASP calculated the vibrations at Γ from displacements in vdW-DF3-opt2, for the relaxed crystal."], "in_general": "The harmonic frequencies at the zone centre of the primitive cell are calculated in the ground state's own method and magnetic order, for a metal or an insulator. They leave out the longitudinal shift, anharmonicity and the rest of the zone, so they can't show that a crystal is stable. Against 15 or more crystals' measurements, r²SCAN's and HSE06's highest frequency was typically 2 or 3% off, more if soft. Our DFT code gives the force constants, or VASP the forces on displaced atoms, from which our own scripts take them. The scripts impose the crystal's symmetry and the acoustic sum rule, and find the modes."}, "notes": ["VASP calculated the vibrations at Γ from displacements in vdW-DF3-opt2, for the relaxed crystal."], "values": {"lowest_optical_vibration_at_Γ_in_cm⁻¹": 109, "highest_vibration_at_Γ_without_the_longitudinal_shift_in_cm⁻¹": 109}, "structure": {"cell": {"a": 6.985}, "sites": [["K", "4a", 0, 0, 0], ["I", "4b", 0.5, 0.5, 0.5]], "relaxed_in": "vdW-DF3-opt2", "starting_structure": "a measured one from the Crystallography Open Database"}, "notes_on_the_results": {"notes": ["Optical vibrations at Γ in cm⁻¹: 109 (×3). Its kinetic energy is 76% K and 24% I. In a polar crystal these are the transverse frequencies.", "Each element's frequency in cm⁻¹, if one of its atoms moved in every primitive cell, all in step, with the other atoms held, as a root mean square over sites and directions: K 95 and I 53. The root mean square of all the frequencies at Γ, with the three acoustic ones as zero, is 77 cm⁻¹."]}, "run_times": {"this_calculation": ["VASP, vdW-DF3-opt2 forces in one displaced cell for Γ phonons, 2 runs (2 atoms, 5×5×5 k-mesh): 20 to 22 s each on 16 vCPUs (AMD EPYC)."]}}